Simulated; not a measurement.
{"property": "capture of carriers at a defect's level", "host": "α-Al₂O₃", "formula": "Al2O3", "space_group": "R-3c", "defect": "Mo on a site of Al", "symbol": "Mo_Al", "level": "(+2/+1)", "series": ["Capture at the levels of Mo_Al in α-Al₂O₃", "Capture at the (+2/+1) level of Mo_Al in α-Al₂O₃, alone and with a neighbouring defect", "Capture at the (+2/+1) level of defects on a site of Al in α-Al₂O₃", "Capture at the (+2/+1) level of Mo on a cation's site, in several hosts"], "method": "Every value is calculated by DFT, and not measured, in our plane-wave PAW DFT code. Each is under its method's name: the screened hybrid HSE06; DD-r²SCAN, which is r²SCAN with a share of 1/ε∞ = 0.322 of unscreened exact exchange; the middle-range hybrid HISS; or plain r²SCAN, whose gap is too narrow. The cell has 190 sites, on r²SCAN's lattice, with one mean-value k-point and smooth cutoffs centred on 510 eV (HSE06 and HISS) and 540 eV (DD-r²SCAN and r²SCAN). Each charge's start came from a search of many sites, shapes and spins in r²SCAN and HSE06. HSE06 relaxed those starts. To find two states that a downhill path joins, one charge's structure is then given the other charge and relaxed. Each method relaxed both states at those spins, and followed each along the line through the minima, with closed shells kept unpolarised. Lower electronic states were searched for at both minima's structures, and not at the other points. The points take a looser SCF tolerance than the default, which moved a test's energy by under 0.2 meV. Where the carrier leaves its orbital on the defect, the difference of the two curves is extended as a straight line. Levels have Kumagai and Oba's correction (Phys. Rev. B 89, 195205), and count from that method's own band edges. The ions beyond the cell are added, as a second vibration that a point charge displaces, to the relaxation energies, Huang–Rhys factors, light, barriers and cross-sections. Cross-sections follow Alkauskas, Yan and Van de Walle (Phys. Rev. B 90, 075202), on each method's anharmonic curves. All take HSE06's electron–phonon coupling with the bands within 26 meV of the edge, uncorrected for the cell's charge, and a point charge's Sommerfeld factor at HSE06's harmonic mean mass. That analysis is by our own code. There is no spin–orbit coupling, dispersion term, vibrational entropy or narrowing of the gap by vibrations.", "lab_check": {"result": "This kind missed most of the marks that were set before it was compared with measurements. Only its levels passed. The figures are HSE06's, mostly for Si, Ge and GaN, and no gate oxide or silicon nitride was checked.", "levels": "Passed in HSE06 and DD-r²SCAN, and missed in the other two. 55 of 57 were found, and missed by 0.13 eV on average (10% of the gap), and by up to 0.67. DD-r²SCAN's missed by 0.13, HISS's by 0.18 and r²SCAN's by 0.28. Differences within a host missed by 0.14 eV, which is 90% of their mean size, though those over 0.2 eV had the right sign in 93% of pairs. The only three in oxides (Ga₂O₃ and ZnO) were all about 0.4 eV too shallow (34 to 71% of their depth). HSE06's gaps of GaN and AlN are 8% too narrow, and the other hybrids' 5 to 16% too wide. Oxides' gaps may be further off.", "relaxation_energies": "Missed. 20 were too large by 0.17 eV on average (53% of the measured mean), as an offset and not a factor, and the other hybrids' were larger still. In GaN about 0.07 eV of that comes from how the measured ones are defined. Changes within a host were good to 28%, and those over 0.1 eV had the right sign in 96% of pairs. Ten phonon energies were 37% too low, largely as they leave out the ions beyond the cell.", "light": "Missed. All 16 energies were too low, by 0.45 eV on average (17%; DD-r²SCAN's missed by 12% and HISS's by 11%) and by up to 1.3 in ZnO, though changes over 0.2 eV within a host all had the right sign. Ten widths in GaN were within 11% on average, but their order was unreliable.", "cross_sections": "Missed badly. 30 of 44 got a value. The 16 that release under three times their relaxation energy were off by a median factor of 10, and by up to 10⁵. The other 14 were off by a median factor of about 6,000, and by up to 10¹⁰ or more, nearly all too low, as were all 7 at attractive centres.", "barriers": "Missed. The cross-sections' own had a value for only 11, which missed by 0.02 eV on average, or as much as their size. Of the 16 classical barriers on the curves, 8 were under 0.1 eV, and the rest were 0.12 to 2.3 eV. So a high barrier or a small cross-section here doesn't show that the real capture is slow."}, "known_error": "A random sample, of 69 levels of 25 defects, was repeated in HSE06 in a cell about twice as large, at one k-point. In gaps over 2 eV the levels moved by 0.3% of the gap on average, the relaxation energies by 1.5% of their mean and the barriers by 5% of theirs. In narrower gaps those were 1.3%, 7% and 27%, the last mostly in a few cases. Cross-sections typically moved under twofold, but at worst by over 10⁵ (in Ge). By the later, fuller set of those repeats, about one in nine distances between the minima, and one in seven Huang–Rhys factors, moved by 10% or more. Searching 26 crossings in all coordinates changed their barriers by about 20% of their mean, and lowered 5 by over 0.1 eV. In a small cell, VASP's HSE06 repeated 172 sums of the two relaxation energies to 0.3% of their mean in the wider gaps, and to 0.5% in the narrower. In one more it ended in another electronic state, and was 55% higher. A barrier that rests on an extended curve is rough. Searching 47 defects again, with three times the random moves, found a state that was over 0.1 eV lower at 5 of their 154 stable charges (3%), all in oxides.", "definitions": "Q is the mass-weighted distance along the straight line from the higher charge's minimum (x = 0) to the lower's (x = 1). A charge's relaxation energy is its energy at the other's structure above its own minimum. Its phonon energy is from the cell's curvature along Q about that minimum, and its Huang–Rhys factor counts the phonons in its relaxation. A barrier on the curves is the least classical energy at which the two states meet, with the carrier at its band's edge. Tunnelling or a crossing off the line can make a real activation energy far lower, and a repulsive centre's field adds to it. Marcus's is (released − λ)²/4λ, for the mean relaxation energy λ, where the two are within twofold. A capture is inverted if it releases more than the final charge's relaxation energy. Light's energies are vertical ones, between the level and that band's edge. They're given where they lie in the gap and both charges keep the carrier on the defect, and don't show that it glows. A width is at half height, for a Gaussian. It takes one vibration along the line for all those in the cell, and so is narrower than they would give wherever soft and stiff ones both take part. A cross-section is for direct capture by many phonons alone, into one final structure, and is the coefficient over √(3kT/m), with the density-of-states mass. It leaves out capture through excited or hydrogen-like states, other vibrations, Auger capture and light, so a real one can be far larger. The carrier is taken to be in its band, though many oxides trap holes by themselves. A host's atom between the sites, with an empty site beside it, has sometimes just swung aside by about 1 Å, with its bonds whole. A small v is a vacancy.", "band_gap_eV": {"HSE06": 8.11, "DD-r²SCAN": 10.15, "HISS": 9.45, "r²SCAN": 7.15}, "level_above_valence_band_eV": {"HSE06": 2.26, "DD-r²SCAN": 2.98, "HISS": 2.59, "r²SCAN": 1.64}, "distance_between_the_minima_u½Å": {"HSE06": 1.16, "DD-r²SCAN": 1.21, "HISS": 1.2, "r²SCAN": 1.12}, "longest_move_of_an_atom_Å": {"HSE06": 0.13, "DD-r²SCAN": 0.14, "HISS": 0.13, "r²SCAN": 0.12}, "part_of_each_relaxation_energy_from_ions_beyond_the_cell_eV": 0.39, "states": [{"charge": 2, "net_spin_μB": 1, "structure_in_HSE06": "One Mo lies on a 6-fold site of Al, with 6 O at 1.81 to 2.02 Å.", "relaxation_energy_eV": {"HSE06": 1.16, "DD-r²SCAN": 1.25, "HISS": 1.26, "r²SCAN": 1.07}, "phonon_energy_meV": {"HSE06": 72, "DD-r²SCAN": 74, "HISS": 75, "r²SCAN": 70}, "Huang_Rhys_factor": {"HSE06": 14.0, "DD-r²SCAN": 15.0, "HISS": 15.0, "r²SCAN": 13.0}}, {"charge": 1, "net_spin_μB": 2, "structure_in_HSE06": "One Mo lies on a 6-fold site of Al, with 6 O at 1.96 to 2.04 Å.", "relaxation_energy_eV": {"HSE06": 1.21, "DD-r²SCAN": 1.3, "HISS": 1.31, "r²SCAN": 1.14}, "phonon_energy_meV": {"HSE06": 70, "DD-r²SCAN": 70, "HISS": 71, "r²SCAN": 69}, "Huang_Rhys_factor": {"HSE06": 15.0, "DD-r²SCAN": 17.0, "HISS": 16.0, "r²SCAN": 14.0}}], "electron_capture": {"reaction": "Mo_Al(+2) + e⁻ → Mo_Al(+1)", "centre": "attractive", "energy_released_eV": {"HSE06": 5.86, "DD-r²SCAN": 7.17, "HISS": 6.85, "r²SCAN": 5.51}, "barrier_on_the_curves_eV": {"HSE06": "over 2.5", "DD-r²SCAN": "over 2.5", "HISS": "over 2.5", "r²SCAN": "over 2.5"}, "Marcus's_barrier_eV": {"HSE06": "over 2.5", "DD-r²SCAN": "over 2.5", "HISS": "over 2.5", "r²SCAN": "over 2.5"}, "emitted_light_eV": {"HSE06": 4.64, "DD-r²SCAN": 5.87, "HISS": 5.55, "r²SCAN": 4.37}, "its_width_at_0_K_eV": {"HSE06": 0.76, "DD-r²SCAN": 0.79, "HISS": 0.79, "r²SCAN": 0.74}, "absorbed_light_that_frees_the_carrier_eV": {"HSE06": 7.02, "DD-r²SCAN": 8.42, "HISS": 8.11, "r²SCAN": 6.59}, "doubts_on_the_cross_section": "In HSE06 the capture releases over three times its relaxation energy, where one vibration gives far too little, and other routes usually take over. The coupling is that of one of several orbitals of nearly the same energy, so the carrier's own may differ. An attractive centre often captures much faster through its hydrogen-like states.", "direct_multiphonon_cross_section_at_300_K_cm²": {"HSE06": "under 1e-24", "DD-r²SCAN": "under 1e-24", "HISS": "under 1e-24", "r²SCAN": "under 1e-24"}, "in_HSE06": {"coupling_eV_per_u½Å": 0.0094, "coupling_taken_at": "Mo_Al(+1)", "Sommerfeld_factor_at_300_K": 20.0}}, "hole_capture": {"reaction": "Mo_Al(+1) + h⁺ → Mo_Al(+2)", "centre": "repulsive", "energy_released_eV": {"HSE06": 2.26, "DD-r²SCAN": 2.98, "HISS": 2.59, "r²SCAN": 1.64}, "barrier_rests_on_an_extended_curve_in": "HSE06, DD-r²SCAN, HISS and r²SCAN", "barrier_on_the_curves_eV": {"r²SCAN": 0.08}, "Marcus's_barrier_eV": {"HSE06": 0.24, "DD-r²SCAN": 0.57, "HISS": 0.33, "r²SCAN": 0.06}, "emitted_light_eV": {"HSE06": 1.1, "DD-r²SCAN": 1.73, "HISS": 1.33, "r²SCAN": 0.57}, "its_width_at_0_K_eV": {"HSE06": 0.7, "DD-r²SCAN": 0.73, "HISS": 0.73}, "absorbed_light_that_frees_the_carrier_eV": {"HSE06": 3.47, "DD-r²SCAN": 4.28, "HISS": 3.9, "r²SCAN": 2.78}, "doubts_on_the_cross_section": "With the coupling at Mo_Al(+1) instead, HSE06 gives 1.6e-22 cm².", "direct_multiphonon_cross_section_at_300_K_cm²": {"HSE06": 2.8e-21, "DD-r²SCAN": 1.4e-23, "HISS": 6e-22, "r²SCAN": 6.6e-20}, "its_range_among_the_hybrids_in_decades": 2.3, "in_HSE06": {"coupling_eV_per_u½Å": 0.0076, "coupling_taken_at": "Mo_Al(+2)", "Sommerfeld_factor_at_300_K": 0.0013, "coefficient_at_300_K_cm³_per_s": 2.3e-14, "cross_section_cm²": {"150 K": 2.9e-22, "450 K": 1.1e-20}, "its_activation_energy_near_300_K_eV": 0.09}}, "agreement_between_methods": {"the_level_lies": {"in the gap's lower half": "HSE06, DD-r²SCAN, HISS and r²SCAN"}, "the_lower_barrier_on_the_curves_is": {"the hole's": "HSE06, DD-r²SCAN, HISS and r²SCAN"}, "the_electron's_capture_is": {"inverted": "HSE06, DD-r²SCAN, HISS and r²SCAN"}, "the_hole's_capture_is": {"inverted": "HSE06, DD-r²SCAN, HISS and r²SCAN"}, "range_of_λ_among_the_hybrids_as_percent_of_its_mean": 8}, "atoms_in_HSE06": {"orbital_that_takes_the_carrier": "By Löwdin's projections at x = 0.5 and one k-point, which can make like atoms differ, it has 72% on Mo1 (mostly d) and 6% on O1 (mostly p), and 0% on the half of the atoms that is furthest from the defect.", "bonds_and_near_distances_that_change_most_Å_from_+2_to_+1": ["O1–Mo1 1.811 → 1.957", "O1–Al4 2.090 → 1.950", "O1–Al1 2.152 → 2.028", "O2–Al3 2.047 → 1.949", "Al2–O1 1.936 → 1.855", "O2–Mo1 1.903 → 1.958"], "columns": "atom | place at x = 0, in Å from the defect's middle | move to x = 1, in Å | moments at x = 0 and 1, in μB | Bader charges likewise", "nearest_atoms": ["Mo1 | 0.00 0.00 0.00 | -0.04 -0.01 0.01 | 0.77 1.55 | 2.71 2.37", "O1 | 1.59 -0.07 0.86 | 0.12 -0.04 0.03 | -0.01 0.07 | -1.35 -1.54", "O2 | -0.83 1.49 0.84 | 0.01 0.06 0.05 | 0.05 0.07 | -1.45 -1.54", "O3 | -0.96 -1.42 0.87 | -0.03 -0.05 0.02 | 0.06 0.07 | -1.48 -1.54", "O4 | 0.67 1.30 -1.35 | 0.02 -0.01 -0.02 | 0.03 0.04 | -1.53 -1.58", "O5 | -1.49 -0.04 -1.33 | -0.04 0.00 -0.04 | 0.00 0.04 | -1.54 -1.58", "O6 | 0.73 -1.30 -1.36 | 0.00 0.00 -0.01 | 0.04 0.04 | -1.55 -1.58", "Al1 | 2.44 -1.48 -0.53 | -0.03 0.05 0.04 | 0.00 0.01 | 2.59 2.59", "Al2 | 2.39 1.45 1.76 | -0.01 -0.05 -0.04 | 0.00 0.01 | 2.59 2.59", "Al3 | -0.04 2.79 2.21 | -0.01 -0.02 -0.02 | 0.00 0.01 | 2.59 2.59", "Al4 | 2.39 -1.43 2.23 | -0.01 0.04 -0.03 | 0.00 0.01 | 2.59 2.59"]}, "curves_in_HSE06": {"columns": "x | Q in u½Å | the cell's energy in eV above its own minimum, of Mo_Al(+2) | of Mo_Al(+1). Brackets mark a point that the curve leaves out, as one charge's electrons are changing their state there or before it, and a dash one that wasn't obtained.", "points": ["-1.61 | -1.88 | 2.622 | 6.388", "-1.21 | -1.41 | 1.418 | 4.423", "-0.82 | -0.95 | 0.616 | 2.882", "-0.41 | -0.48 | 0.151 | 1.689", "0.00 | 0.00 | 0.000 | 0.820", "0.25 | 0.29 | 0.052 | 0.454", "0.50 | 0.58 | 0.202 | 0.199", "0.75 | 0.87 | 0.443 | 0.049", "1.00 | 1.16 | 0.766 | 0.000", "1.42 | 1.65 | (1.464) | 0.139", "1.87 | 2.18 | – | 0.607", "2.32 | 2.69 | – | 1.408", "2.77 | 3.23 | – | 2.607"]}, "host_crystal": {"primitive_cell_Å": ["-4.7596 0.0000 0.0000", "2.3798 -4.1219 0.0000", "-2.3798 1.3740 4.3321"], "supercell_matrix": [[-2, -3, -1], [0, 2, -1], [3, 0, -1]], "nearest_image_Å": 12.7, "means_over_directions_in_r²SCAN": {"optical_permittivity": 3.1, "static_permittivity": 10.1, "mean_longitudinal_optical_phonon_meV": 108}, "masses_of_one_band_and_valley_in_HSE06": {"electron": {"density_of_states": 0.38, "harmonic_mean": 0.38}, "hole": {"density_of_states": 2.1, "harmonic_mean": 0.9}}}, "run_times": ["HSE06 relaxation and search for lower electronic states in our DFT code, 3 runs (190 atoms): 40 to 47 s each on one H100.", "HSE06 in our DFT code: both charges' relaxations, the points of both curves, and the searches for lower electronic states (190 atoms): 260 s on one H100.", "HSE06 relaxation of the perfect supercell, and band edges in the primitive cell, in our DFT code (190 atoms): 22 s on one H200.", "HSE06 electron–phonon couplings with the band edges in our DFT code (190 atoms): 159 s on one H100.", "DD-r²SCAN in our DFT code: both charges' relaxations, the points of both curves, and the searches for lower electronic states (190 atoms): 359 s on one H100.", "DD-r²SCAN relaxation of the perfect supercell, and band edges in the primitive cell, in our DFT code (190 atoms): 14 s on one H200.", "HISS in our DFT code: both charges' relaxations, the points of both curves, and the searches for lower electronic states (190 atoms): 367 s on one H100.", "HISS relaxation of the perfect supercell, and band edges in the primitive cell, in our DFT code (190 atoms): 28 s on one H200.", "r²SCAN in our DFT code: both charges' relaxations, the points of both curves, and the searches for lower electronic states (190 atoms): 1,095 s on 32 vCPUs (AMD EPYC 9755).", "r²SCAN relaxation of the perfect supercell, and band edges in the primitive cell, in our DFT code (190 atoms): 12 s on 32 vCPUs (AMD EPYC)."]}